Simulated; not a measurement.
{"subject": "A step of wet etching: the Si–C bond of Si(OSiH₃)₂(OH)–CH₃, attacked in water by H₃PO₄, with 3 further water molecules", "context": "The cluster is a free molecule that stands for one site of a low-k organosilicate, with no lattice to hold it. The etchant is met in hot phosphoric acid. Clusters and etchants are crossed systematically, so this needn't be a workable etch, and one step's rate isn't a film's etch rate.", "cluster_smiles": "O[Si:1](O[SiH3])(O[SiH3])[CH3:2]", "etchant_smiles": "[OH:3]P(O)(O)=O", "numbered_atoms": "1 is the centre, 2 leaves it, and 3 or an atom like it attacks. Protons on N, O, S and halogens are free to move, so the names are of the starting forms.", "total_charge": 0, "method": {"search": "A learned potential (OrbMol-v2), with a correction for the solvent that we fitted to DFT, searched at random for the complexes, intermediates and saddles, with protons passing directly or by way of the other molecules. It kept only paths on which the named etchant breaks the named bond, though a water may bind the centre too, and which leave the cluster's other bonds whole. So an attack by another of the molecules, on another bond or on a capping group may be faster. Most of that search ran on a quicker network that we taught to copy the potential, which then refined the lowest. All structures are closed shells, so no path by way of radicals, or of the solid's own electrons and holes, was searched.", "structures_and_vibrations": "B3LYP-D4 in PySCF, in a C-PCM continuum of water with SMD's radii (but at least 2 Å for metals), then converged the lowest candidates, followed each saddle downhill to both its ends by relaxations in short steps, and gave the vibrations, by differences of its forces. Its basis is def2-SVP on H to F, and def2-TZVP on heavier atoms without the main groups' f functions, with diffuse functions on N, chalcogens and halogens. Every structure, vibration and energy here is from DFT or beyond. ", "energies": "Final energies are single points by PySCF, in the def2-TZVPD basis with density fitting, in SMD's continuum of water at 25 °C, with SMD18's radii for Br and I and at least 2 Å for each metal. Elements past Kr have def2's scalar-relativistic core potentials, and there is no other relativity, no spin–orbit coupling and no counterpoise correction. The second continuum is C-PCM, with 1.2 times the van der Waals radii (1.32 Å for H, and at least 2.4 Å for metals) and no surface tensions. The values in a vacuum are on the same structures. There most ions with two or more negative charges don't bind their last electrons, which only the basis holds in. CCSD(T) is a composite estimate of its basis limit in a vacuum, with ωB97M-V's solvation energy added: Hartree–Fock in quadruple zeta, MP2's correlation extrapolated from triple and quadruple zeta (both by PySCF), and Psi4's DLPNO-CCSD(T) less its local MP2 in triple zeta, with its normal cut-offs, but for a tight one on pairs and looser ones on triples. The bases are jun-cc-pV(n+d)Z for H, B to F and Al to Cl, cc-pwCVnZ for the d block, and aug-cc-pwCVnZ less its highest diffuse shell for the heavier p block, with core potentials from Cu on. The d block's outer cores and the heavier p block's d shells are correlated, and other cores are frozen. On 14 small reactions of ours, the local approximation was 0.014 eV (0.6% of their mean size) from canonical CCSD(T) on average, and at most 0.04 eV (3%), and bound every complex a little too weakly.", "charges_and_bond_orders": "Charges, Wiberg's bond orders (both in intrinsic atomic orbitals) and frontier levels are ωB97M-V's in SMD. Atoms are numbered by their lines in that point's own structure, and angles are in degrees.", "free_energies": "A free energy adds to each method's energy the zero-point and thermal terms of a rigid rotor and harmonic oscillator, with Grimme's free-rotor entropy for soft modes, at 1 mol/L. Each state is the lowest arrangement that was found for it, with no symmetry number or entropy of conformers, so values are for one bond. Changes of conformer and of hydrogen bonds, the moves of protons away from an intermediate's centre or within the reactants' and products' complexes, and a metal's uptake of water are all taken to be fast.", "barriers_and_rates": "The barrier is the largest rise in free energy along the path, from the separate reactants, their complex, or any intermediate that is reached before that rise's top. B3LYP-D4, with estimated thermal terms, judges which minima off the path are so reached. But where such a minimum seemed deep enough to raise the barrier, and its way in lay within about 30 kJ/mol of that top, ωB97M-V at 25 °C settles it for all methods. Every method's barrier is along the path that is lowest by ωB97M-V, which needn't be its own lowest. Rates are Eyring's, with no tunnelling or recrossing. The continuum is that of pure water at 25 °C at every temperature, which is a rough stand-in for a hot or concentrated bath, and its own entropy is counted in the energy. Bringing molecules together costs a gas's entropy here, so a barrier from the separate reactants probably grows too fast with temperature, by roughly 15 kJ/mol in 100 K, and these rates give no reliable activation energy."}, "known_errors": "These calculations missed their check against measurements, in every method. On 31 measured rates of molecules in water, ωB97M-V's barriers are 13 kJ/mol (17%) off on average, which is over a hundredfold in rate. It orders 49 of 53 clearly different pairs of molecules' rates rightly, but its differences are about as far off as the measured ones are large. Against 19 etch rates of Si, Ge and their compounds, each taken as one site's barrier, it's 27 kJ/mol (30%) off, and orders only 16 of 21 clear pairs rightly, so it doesn't predict selectivities. Its 22 activation energies are 30 kJ/mol (51%) too low on average. No molecule tested an oxidation, fluoride's attack on Si, or any bond of Si or Ge but Si–O, and nothing tested HfO₂, ZrO₂, a low-k film or any III–V compound but AlN. In our own tests, three new searches in place of the one, with an earlier and less thorough way of following them up, moved 102 barriers by 4 kJ/mol (6%) on average, 13 of them by over 10, and by at most 26. Converging and vibrating the structures again in a triple-zeta basis on every atom moved 21 smaller cases' barriers by 1.2 kJ/mol (1.4%) on average, and by at most 4. The forces leave out the grid's response. Adding it, on a finer grid, moved 34 structures' free energies by 0.3 kJ/mol on average (0.4% of a typical barrier), and by at most 3.", "separate_reactants": {"about": "The zero of every level is the cluster alone at 1 mol/L, and the etchant together with its waters at 1 mol/L, each in the continuum.", "cluster": {"centre": "Si2", "centre's_charge": 1.85, "centre's_neighbours": [{"atoms": "Si2–C1", "group": "CH₃, which leaves", "length_ang": 1.836, "bond_order": 0.81, "charge": -0.94}, {"atoms": "Si2–O3", "group": "OH", "length_ang": 1.646, "bond_order": 0.76, "charge": -0.91, "hydrogen_bonds_accepted": 0, "angle_from_the_leaving_atom": 108}, {"atoms": "Si2–O4", "group": "O(Si)", "length_ang": 1.638, "bond_order": 0.72, "charge": -1.02, "hydrogen_bonds_accepted": 0, "angle_from_the_leaving_atom": 112}, {"atoms": "Si2–O6", "group": "O(Si)", "length_ang": 1.639, "bond_order": 0.72, "charge": -1.02, "hydrogen_bonds_accepted": 0, "angle_from_the_leaving_atom": 110}], "highest_filled_eV": -10.955, "lowest_empty_eV": 0.766, "imaginary_modes_counted_as_real_per_cm": ["15i"]}, "etchant_with_its_waters": {"molecules": "H₃PO₄ + 3 H₂O", "highest_filled_eV": -11.023, "imaginary_modes_counted_as_real_per_cm": ["14i"]}}, "mechanism": "direct: no adduct of the new group was found to lie on the path", "lowest_path_found": [{"point": "the reactants' complex", "molecules": "Si₃CH₁₀O₃ + H₃PO₄ + 3 H₂O", "free_energy_at_25_C_kJ_per_mol": {"ωB97M-V": 27.8, "PBE0-D3(BJ)": 19.7, "r²SCAN-D4": 21.1, "LC-ωPBE-D3(BJ)": 26.1, "ωB97M-V in C-PCM": 27.8}, "energy_without_thermal_terms_by_ωB97M-V_kJ_per_mol": -41.4, "centre": "Si2", "centre's_charge": 1.84, "centre's_neighbours": [{"atoms": "Si2–C7", "group": "CH₃, which leaves", "length_ang": 1.835, "bond_order": 0.82, "charge": -0.94}, {"atoms": "Si2–O1", "group": "OH", "length_ang": 1.643, "bond_order": 0.74, "charge": -0.88, "hydrogen_bonds_accepted": 1, "angle_from_the_leaving_atom": 109}, {"atoms": "Si2–O3", "group": "O(Si)", "length_ang": 1.653, "bond_order": 0.69, "charge": -1.0, "hydrogen_bonds_accepted": 1, "angle_from_the_leaving_atom": 111}, {"atoms": "Si2–O5", "group": "O(Si)", "length_ang": 1.63, "bond_order": 0.73, "charge": -1.01, "hydrogen_bonds_accepted": 0, "angle_from_the_leaving_atom": 113}]}, {"point": "saddle 1", "what": "Between the two ends of its descents, Si2–O8 forms, Si2–C7 breaks, H29 moves from O13 to C7, H33 moves from O11 to O15 and H34 moves from O15 to O13.", "unstable_mode_per_cm": "1221i", "that_mode_mostly_changes": ["O13–H29", "C7–H29"], "free_energy_at_25_C_kJ_per_mol": {"ωB97M-V": 189.9, "PBE0-D3(BJ)": 182.8, "r²SCAN-D4": 172.9, "LC-ωPBE-D3(BJ)": 184.9, "ωB97M-V in C-PCM": 194.3}, "energy_without_thermal_terms_by_ωB97M-V_kJ_per_mol": 116.6, "centre": "Si2", "centre's_charge": 1.82, "centre's_neighbours": [{"atoms": "Si2–C7", "group": "CH₄, which leaves", "length_ang": 2.046, "bond_order": 0.46, "charge": -0.87}, {"atoms": "Si2–O1", "group": "OH", "length_ang": 1.687, "bond_order": 0.68, "charge": -0.86, "hydrogen_bonds_accepted": 2, "angle_from_the_leaving_atom": 114}, {"atoms": "Si2–O3", "group": "O(Si)", "length_ang": 1.701, "bond_order": 0.62, "charge": -1.03, "hydrogen_bonds_accepted": 0, "angle_from_the_leaving_atom": 87}, {"atoms": "Si2–O5", "group": "O(Si)", "length_ang": 1.659, "bond_order": 0.7, "charge": -1.0, "hydrogen_bonds_accepted": 0, "angle_from_the_leaving_atom": 126}, {"atoms": "Si2–O8", "group": "O(P)", "length_ang": 1.796, "bond_order": 0.48, "charge": -0.97, "hydrogen_bonds_accepted": 0, "angle_from_the_leaving_atom": 86}], "other_changing_bonds": [{"atoms": "C7–H29", "length_ang": 1.325, "bond_order": 0.45}, {"atoms": "O13–H29", "length_ang": 1.321, "bond_order": 0.32}]}, {"point": "the products' complex", "molecules": "Si₃H₉PO₇ + CH₄ + 3 H₂O", "free_energy_at_25_C_kJ_per_mol": {"ωB97M-V": -69.2, "PBE0-D3(BJ)": -66.6, "r²SCAN-D4": -73.9, "LC-ωPBE-D3(BJ)": -68.1, "ωB97M-V in C-PCM": -70.6}, "energy_without_thermal_terms_by_ωB97M-V_kJ_per_mol": -129.5, "centre": "Si2", "centre's_charge": 1.96, "centre's_neighbours": [{"atoms": "Si2–C7", "group": "CH₄, which leaves", "length_ang": 3.867, "bond_order": 0, "charge": -0.67}, {"atoms": "Si2–O1", "group": "OH", "length_ang": 1.62, "bond_order": 0.79, "charge": -0.92, "hydrogen_bonds_accepted": 0}, {"atoms": "Si2–O3", "group": "O(Si)", "length_ang": 1.607, "bond_order": 0.75, "charge": -1.01, "hydrogen_bonds_accepted": 0}, {"atoms": "Si2–O5", "group": "O(Si)", "length_ang": 1.607, "bond_order": 0.75, "charge": -1.01, "hydrogen_bonds_accepted": 0}, {"atoms": "Si2–O11", "group": "O(P)", "length_ang": 1.654, "bond_order": 0.65, "charge": -0.97, "hydrogen_bonds_accepted": 0}]}], "barrier": {"at_25_C_kJ_per_mol": {"ωB97M-V": 189.9, "PBE0-D3(BJ)": 182.8, "r²SCAN-D4": 172.9, "LC-ωPBE-D3(BJ)": 184.9, "ωB97M-V in C-PCM": 194.3}, "range_over_the_methods_kJ_per_mol": 21.4, "that_range_as_percent_of_ωB97M-V's_barrier": 11, "by_ωB97M-V_it_runs": "from the separate reactants to saddle 1", "its_parts_by_ωB97M-V_kJ_per_mol": {"energy_in_a_vacuum": 40.0, "the_continuum": 76.6, "zero_point_energy": 6.1, "thermal_enthalpy": -6.7, "minus_T_times_entropy": 73.9}, "the_same_rise_by_the_structures'_B3LYP-D4_kJ_per_mol": 202.5}, "rates": [{"celsius": 25, "barrier_by_ωB97M-V_kJ_per_mol": 189.9, "log10_of_the_rate_per_second_with_1_mol_per_L_of_etchant": {"ωB97M-V": -20.5, "PBE0-D3(BJ)": -19.2, "r²SCAN-D4": -17.5, "LC-ωPBE-D3(BJ)": -19.6, "ωB97M-V in C-PCM": -21.2}, "log10_of_the_dilute_rate_constant_from_the_separate_reactants_by_ωB97M-V_L_per_mol_s": -20.5}, {"celsius": 80, "barrier_by_ωB97M-V_kJ_per_mol": 203.0, "log10_of_the_rate_per_second_with_1_mol_per_L_of_etchant": {"ωB97M-V": -17.2, "PBE0-D3(BJ)": -16.1, "r²SCAN-D4": -14.6, "LC-ωPBE-D3(BJ)": -16.4, "ωB97M-V in C-PCM": -17.8}}, {"celsius": 160, "barrier_by_ωB97M-V_kJ_per_mol": 222.0, "log10_of_the_rate_per_second_with_1_mol_per_L_of_etchant": {"ωB97M-V": -13.8, "PBE0-D3(BJ)": -13.0, "r²SCAN-D4": -11.8, "LC-ωPBE-D3(BJ)": -13.2, "ωB97M-V in C-PCM": -14.3}}], "another_path": {"mechanism": "associative: the centre takes a new group, and the bond breaks afterwards", "points": ["the reactants' complex", {"point": "saddle 2", "what": "Between the two ends of its descents, Si2–O10 forms and H31 moves from O12 to O14.", "unstable_mode_per_cm": "536i", "that_mode_mostly_changes": ["O12–H31", "O14–H31"], "free_energy_at_25_C_kJ_per_mol": {"ωB97M-V": 75.3, "PBE0-D3(BJ)": 69.8, "r²SCAN-D4": 65.0, "LC-ωPBE-D3(BJ)": 73.4, "ωB97M-V in C-PCM": 68.4}, "energy_without_thermal_terms_by_ωB97M-V_kJ_per_mol": 6.0, "centre": "Si2", "centre's_charge": 1.77, "centre's_neighbours": [{"atoms": "Si2–C7", "group": "CH₃, which leaves", "length_ang": 1.865, "bond_order": 0.79, "charge": -0.91}, {"atoms": "Si2–O1", "group": "OH", "length_ang": 1.689, "bond_order": 0.69, "charge": -0.86, "hydrogen_bonds_accepted": 1, "angle_from_the_leaving_atom": 122}, {"atoms": "Si2–O3", "group": "O(Si)", "length_ang": 1.737, "bond_order": 0.57, "charge": -1.03, "hydrogen_bonds_accepted": 0, "angle_from_the_leaving_atom": 100}, {"atoms": "Si2–O5", "group": "O(Si)", "length_ang": 1.692, "bond_order": 0.65, "charge": -1.0, "hydrogen_bonds_accepted": 1, "angle_from_the_leaving_atom": 119}, {"atoms": "Si2–O10", "group": "O(P)", "length_ang": 1.984, "bond_order": 0.36, "charge": -0.99, "hydrogen_bonds_accepted": 0, "angle_from_the_leaving_atom": 86}], "other_changing_bonds": [{"atoms": "O12–H31", "length_ang": 1.224, "bond_order": 0.4}, {"atoms": "O14–H31", "length_ang": 1.188, "bond_order": 0.43}]}, {"point": "intermediate 1", "what": "an adduct", "molecules": "Si₃CH₁₃PO₇ + 3 H₂O", "free_energy_at_25_C_kJ_per_mol": {"ωB97M-V": 72.2, "PBE0-D3(BJ)": 70.4, "r²SCAN-D4": 66.5, "LC-ωPBE-D3(BJ)": 70.8, "ωB97M-V in C-PCM": 64.9}, "energy_without_thermal_terms_by_ωB97M-V_kJ_per_mol": 2.0, "centre": "Si2", "centre's_charge": 1.78, "centre's_neighbours": [{"atoms": "Si2–C7", "group": "CH₃, which leaves", "length_ang": 1.867, "bond_order": 0.79, "charge": -0.91}, {"atoms": "Si2–O1", "group": "OH", "length_ang": 1.689, "bond_order": 0.69, "charge": -0.86, "hydrogen_bonds_accepted": 1, "angle_from_the_leaving_atom": 121}, {"atoms": "Si2–O3", "group": "O(Si)", "length_ang": 1.742, "bond_order": 0.56, "charge": -1.03, "hydrogen_bonds_accepted": 0, "angle_from_the_leaving_atom": 99}, {"atoms": "Si2–O5", "group": "O(Si)", "length_ang": 1.689, "bond_order": 0.65, "charge": -0.99, "hydrogen_bonds_accepted": 1, "angle_from_the_leaving_atom": 119}, {"atoms": "Si2–O12", "group": "O(P)", "length_ang": 1.94, "bond_order": 0.37, "charge": -0.97, "hydrogen_bonds_accepted": 0, "angle_from_the_leaving_atom": 88}]}, {"point": "saddle 3", "what": "Between the two ends of its descents, Si2–C7 breaks and H29 moves from O13 to C7.", "unstable_mode_per_cm": "1263i", "that_mode_mostly_changes": ["O13–H29", "C7–H29"], "free_energy_at_25_C_kJ_per_mol": {"ωB97M-V": 194.1, "PBE0-D3(BJ)": 185.7, "r²SCAN-D4": 174.7, "LC-ωPBE-D3(BJ)": 190.2, "ωB97M-V in C-PCM": 198.1}, "energy_without_thermal_terms_by_ωB97M-V_kJ_per_mol": 118.5, "centre": "Si2", "centre's_charge": 1.81, "centre's_neighbours": [{"atoms": "Si2–C7", "group": "CH₄, which leaves", "length_ang": 2.041, "bond_order": 0.47, "charge": -0.88}, {"atoms": "Si2–O1", "group": "OH", "length_ang": 1.662, "bond_order": 0.75, "charge": -0.9, "hydrogen_bonds_accepted": 0, "angle_from_the_leaving_atom": 125}, {"atoms": "Si2–O3", "group": "O(Si)", "length_ang": 1.715, "bond_order": 0.58, "charge": -1.02, "hydrogen_bonds_accepted": 0, "angle_from_the_leaving_atom": 87}, {"atoms": "Si2–O5", "group": "O(Si)", "length_ang": 1.681, "bond_order": 0.67, "charge": -0.99, "hydrogen_bonds_accepted": 1, "angle_from_the_leaving_atom": 115}, {"atoms": "Si2–O8", "group": "O(P)", "length_ang": 1.796, "bond_order": 0.5, "charge": -0.98, "hydrogen_bonds_accepted": 0, "angle_from_the_leaving_atom": 84}], "other_changing_bonds": [{"atoms": "C7–H29", "length_ang": 1.35, "bond_order": 0.42}, {"atoms": "O13–H29", "length_ang": 1.292, "bond_order": 0.35}]}, "the products' complex"], "barrier_at_25_C_kJ_per_mol": {"ωB97M-V": 194.1, "PBE0-D3(BJ)": 185.7, "r²SCAN-D4": 174.7, "LC-ωPBE-D3(BJ)": 190.2, "ωB97M-V in C-PCM": 198.1}}, "a_third_path": {"mechanism": "dissociative: the bond breaks before the new group binds", "points": ["the reactants' complex", {"point": "saddle 4", "what": "Between the two ends of its descents, H26 moves from O8 to O14 and H31 moves from O14 to C7.", "unstable_mode_per_cm": "391i", "that_mode_mostly_changes": ["O14–H31", "C7–H31"], "free_energy_at_25_C_kJ_per_mol": {"ωB97M-V": 195.5, "PBE0-D3(BJ)": 183.6, "r²SCAN-D4": 174.4, "LC-ωPBE-D3(BJ)": 190.3, "ωB97M-V in C-PCM": 198.3}, "energy_without_thermal_terms_by_ωB97M-V_kJ_per_mol": 137.7, "centre": "Si2", "centre's_charge": 1.93, "centre's_neighbours": [{"atoms": "Si2–C7", "group": "CH₄, which leaves", "length_ang": 1.996, "bond_order": 0.43, "charge": -0.9}, {"atoms": "Si2–O1", "group": "OH", "length_ang": 1.596, "bond_order": 0.87, "charge": -0.93, "hydrogen_bonds_accepted": 0, "angle_from_the_leaving_atom": 109}, {"atoms": "Si2–O3", "group": "O(Si)", "length_ang": 1.597, "bond_order": 0.78, "charge": -1.0, "hydrogen_bonds_accepted": 0, "angle_from_the_leaving_atom": 108}, {"atoms": "Si2–O5", "group": "O(Si)", "length_ang": 1.605, "bond_order": 0.77, "charge": -1.0, "hydrogen_bonds_accepted": 0, "angle_from_the_leaving_atom": 100}], "other_changing_bonds": [{"atoms": "C7–H31", "length_ang": 1.228, "bond_order": 0.58}, {"atoms": "O14–H31", "length_ang": 1.525, "bond_order": 0.18}]}, {"point": "intermediate 2", "what": "an intermediate with the bond whole", "molecules": "Si₃CH₁₁O₃⁺ + H₂PO₄⁻ + 3 H₂O", "free_energy_at_25_C_kJ_per_mol": {"ωB97M-V": 189.9, "PBE0-D3(BJ)": 187.5, "r²SCAN-D4": 176.9, "LC-ωPBE-D3(BJ)": 194.7, "ωB97M-V in C-PCM": 193.1}, "energy_without_thermal_terms_by_ωB97M-V_kJ_per_mol": 137.2, "centre": "Si2", "centre's_charge": 1.98, "centre's_neighbours": [{"atoms": "Si2–C7", "group": "CH₄, which leaves", "length_ang": 2.549, "bond_order": 0.12, "charge": -0.65}, {"atoms": "Si2–O1", "group": "OH", "length_ang": 1.561, "bond_order": 1.0, "charge": -0.91, "hydrogen_bonds_accepted": 0, "angle_from_the_leaving_atom": 108}, {"atoms": "Si2–O3", "group": "O(Si)", "length_ang": 1.567, "bond_order": 0.85, "charge": -0.99, "hydrogen_bonds_accepted": 0, "angle_from_the_leaving_atom": 96}, {"atoms": "Si2–O5", "group": "O(Si)", "length_ang": 1.573, "bond_order": 0.85, "charge": -0.98, "hydrogen_bonds_accepted": 0, "angle_from_the_leaving_atom": 89}]}, {"point": "saddle 5", "what": "Between the two ends of its descents, Si2–C7 breaks and H16 moves from O1 to O12.", "unstable_mode_per_cm": "452i", "that_mode_mostly_changes": ["O12–H16", "O1–H16"], "free_energy_at_25_C_kJ_per_mol": {"ωB97M-V": 181.4, "PBE0-D3(BJ)": 178.6, "r²SCAN-D4": 167.0, "LC-ωPBE-D3(BJ)": 184.8, "ωB97M-V in C-PCM": 179.0}, "energy_without_thermal_terms_by_ωB97M-V_kJ_per_mol": 136.3, "note": "By ωB97M-V, with the thermal terms, it lies under a neighbouring minimum, and so is no barrier from that side.", "centre": "Si2", "centre's_charge": 1.96, "centre's_neighbours": [{"atoms": "Si2–C7", "group": "CH₄, which leaves", "length_ang": 2.521, "bond_order": 0.12, "charge": -0.67}, {"atoms": "Si2–O1", "group": "OH", "length_ang": 1.554, "bond_order": 1.05, "charge": -0.95, "hydrogen_bonds_accepted": 0, "angle_from_the_leaving_atom": 102}, {"atoms": "Si2–O3", "group": "O(Si)", "length_ang": 1.572, "bond_order": 0.84, "charge": -0.99, "hydrogen_bonds_accepted": 0, "angle_from_the_leaving_atom": 103}, {"atoms": "Si2–O5", "group": "O(Si)", "length_ang": 1.58, "bond_order": 0.84, "charge": -0.98, "hydrogen_bonds_accepted": 0, "angle_from_the_leaving_atom": 88}], "other_changing_bonds": [{"atoms": "O1–H16", "length_ang": 1.17, "bond_order": 0.44}, {"atoms": "O12–H16", "length_ang": 1.234, "bond_order": 0.39}]}, {"point": "intermediate 3", "what": "an intermediate with the bond broken and nothing in its place", "molecules": "Si₃H₆O₃ + H₃PO₄ + CH₄ + 3 H₂O", "free_energy_at_25_C_kJ_per_mol": {"ωB97M-V": 168.9, "PBE0-D3(BJ)": 168.2, "r²SCAN-D4": 158.8, "LC-ωPBE-D3(BJ)": 177.0, "ωB97M-V in C-PCM": 167.2}, "energy_without_thermal_terms_by_ωB97M-V_kJ_per_mol": 106.4, "centre": "Si2", "centre's_charge": 1.93, "centre's_neighbours": [{"atoms": "Si2–C7", "group": "CH₄, which leaves", "length_ang": 2.806, "bond_order": 0.06, "charge": -0.65}, {"atoms": "Si2–O1", "group": "O", "length_ang": 1.538, "bond_order": 1.19, "charge": -1.01, "hydrogen_bonds_accepted": 2, "angle_from_the_leaving_atom": 95}, {"atoms": "Si2–O3", "group": "O(Si)", "length_ang": 1.582, "bond_order": 0.84, "charge": -0.98, "hydrogen_bonds_accepted": 0, "angle_from_the_leaving_atom": 85}, {"atoms": "Si2–O5", "group": "O(Si)", "length_ang": 1.581, "bond_order": 0.83, "charge": -0.99, "hydrogen_bonds_accepted": 0, "angle_from_the_leaving_atom": 102}]}, {"point": "held point 1", "what": "No lower saddle was found for this part, in which Si2–O12 forms and H26 moves from O8 to O1. In its place this is the structure relaxed with Si2–O12 held apart, from which DFT falls to the bonded side when it's let go.", "force_left_on_that_bond_eV_per_ang": 0.02, "free_energy_at_25_C_kJ_per_mol": {"ωB97M-V": 171.4, "PBE0-D3(BJ)": 168.0, "r²SCAN-D4": 159.5, "LC-ωPBE-D3(BJ)": 178.4, "ωB97M-V in C-PCM": 166.0}, "energy_without_thermal_terms_by_ωB97M-V_kJ_per_mol": 116.5, "centre": "Si2", "centre's_charge": 1.94, "centre's_neighbours": [{"atoms": "Si2–C7", "group": "CH₄, which leaves", "length_ang": 2.883, "bond_order": 0.05, "charge": -0.66}, {"atoms": "Si2–O1", "group": "O", "length_ang": 1.538, "bond_order": 1.19, "charge": -1.0, "hydrogen_bonds_accepted": 2, "angle_from_the_leaving_atom": 103}, {"atoms": "Si2–O3", "group": "O(Si)", "length_ang": 1.577, "bond_order": 0.85, "charge": -0.98, "hydrogen_bonds_accepted": 0, "angle_from_the_leaving_atom": 85}, {"atoms": "Si2–O5", "group": "O(Si)", "length_ang": 1.58, "bond_order": 0.85, "charge": -0.98, "hydrogen_bonds_accepted": 0, "angle_from_the_leaving_atom": 91}, {"atoms": "Si2–O12", "group": "O(P)", "length_ang": 3.969, "bond_order": 0, "charge": -1.05, "hydrogen_bonds_accepted": 1, "angle_from_the_leaving_atom": 135}]}, "the products' complex"], "barrier_at_25_C_kJ_per_mol": {"ωB97M-V": 195.5, "PBE0-D3(BJ)": 187.5, "r²SCAN-D4": 176.9, "LC-ωPBE-D3(BJ)": 194.7, "ωB97M-V in C-PCM": 198.3}}, "net_reaction": {"about": "That bond's reaction with the neutral reagent, between separate molecules in the continuum with no explicit water, each at 1 mol/L but for water, which is pure. Against eight measured equilibria, ωB97M-V's net reactions are 28 kJ/mol (109%) too favourable for the four in which HF replaces a borate's OH, and 6 (47%) off on average for the rest.", "smiles": "C[Si](O)(O[SiH3])O[SiH3] + O=P(O)(O)O >> C + O=P(O)(O)O[Si](O)(O[SiH3])O[SiH3]", "free_energy_at_25_C_kJ_per_mol": {"ωB97M-V": -92.2, "PBE0-D3(BJ)": -87.0, "r²SCAN-D4": -94.0, "LC-ωPBE-D3(BJ)": -91.6, "CCSD(T)": -94.1, "ωB97M-V in C-PCM": -96.9}, "energy_without_thermal_terms_by_ωB97M-V_kJ_per_mol": -106.0}, "other_saddles_or_held_points": {"about": "These are the structures' own B3LYP-D4 energies, with no thermal terms, above the reactants' complex. None is on the paths above.", "list": [{"between": ["an adduct", "a side reaction's product"], "is_a_saddle": true, "energy_kJ_per_mol": 137.0, "changing_bonds_ang": ["Si–O 2.04", "O–H 1.15", "O–H 1.28"]}, {"between": ["the reactants' complex", "an adduct"], "is_a_saddle": true, "energy_kJ_per_mol": 137.8, "changing_bonds_ang": ["Si–O 2.24", "O–H 1.05", "O–H 1.45"]}]}, "starts_in_the_search": 8091, "series": ["Si–CH₃, with OH or OSiH₃ on the centre, in which what changes is the number of OSiH₃ groups on the centre", "Si(OSiH₃)₂(OH)–CH₃ with each etchant"], "structures_ang": {"the separate cluster": ["C -2.370 0.268 -0.592", "Si -0.568 0.614 -0.525", "O -0.275 1.961 -1.425", "O 0.326 -0.616 -1.134", "Si 1.053 -2.071 -0.889", "O -0.092 0.852 1.025", "Si 1.154 0.907 2.098", "H -2.609 -0.626 0.006", "H -2.947 1.116 -0.190", "H -2.694 0.088 -1.629", "H 0.640 2.259 -1.546", "H 2.512 -1.926 -1.109", "H 0.805 -2.539 0.496", "H 0.502 -3.053 -1.853", "H 1.724 2.275 2.136", "H 0.633 0.546 3.437", "H 2.209 -0.055 1.694"], "the reactants' complex": ["O 1.222 -0.141 0.655", "Si -0.156 0.028 1.535", "O -1.429 -0.260 0.521", "Si -2.609 -1.419 0.349", "O -0.208 -1.126 2.685", "Si -0.465 -1.654 4.221", "C -0.224 1.727 2.227", "O 0.953 2.747 -1.763", "P 2.437 2.247 -1.682", "O 2.559 0.945 -2.564", "O 2.729 1.836 -0.184", "O 3.385 3.290 -2.127", "O -0.851 -1.175 -3.273", "O -1.089 1.220 -1.872", "O 1.379 -1.266 -1.740", "H 1.221 -0.682 -0.182", "H -3.440 -1.472 1.574", "H -3.430 -1.024 -0.816", "H -1.985 -2.741 0.110", "H 0.746 -2.368 4.689", "H -1.622 -2.579 4.222", "H -0.744 -0.502 5.112", "H -1.116 1.856 2.859", "H -0.260 2.468 1.414", "H 0.669 1.930 2.840", "H -1.004 0.445 -2.472", "H 2.115 0.101 -2.238", "H 2.146 1.107 0.190", "H -0.688 -1.207 -4.229", "H -1.597 -1.777 -3.119", "H -1.271 0.817 -0.999", "H 0.178 2.071 -1.796", "H 1.889 -2.082 -1.860", "H 0.559 -1.359 -2.288"], "saddle 1": ["O 1.485 1.165 -1.096", "Si 0.275 0.004 -0.909", "O 0.427 -0.616 -2.485", "Si 0.608 -2.135 -3.072", "O 0.636 -1.439 -0.175", "Si 1.020 -1.934 1.352", "C -1.584 0.659 -1.458", "O -0.079 0.707 0.706", "P -0.140 2.059 1.438", "O 0.100 3.186 0.336", "O -1.407 2.311 2.168", "O 1.083 2.112 2.430", "O -2.487 -1.275 0.007", "O 3.242 1.535 1.048", "O -2.912 -0.020 2.277", "H 1.907 1.152 -1.969", "H 1.914 -2.730 -2.688", "H -0.479 -3.037 -2.610", "H 0.551 -2.049 -4.553", "H 1.510 -3.328 1.229", "H 2.092 -1.094 1.936", "H -0.167 -1.918 2.238", "H -2.295 1.202 -0.818", "H -0.908 1.468 -1.799", "H -2.047 0.275 -2.375", "H 1.967 1.891 1.986", "H 0.748 2.894 -0.342", "H -2.586 -0.503 3.052", "H -1.784 -0.407 -0.697", "H -2.046 -2.131 0.134", "H 2.770 1.357 0.203", "H 3.599 0.675 1.320", "H -2.395 0.822 2.266", "H -2.621 -0.858 0.919"], "the products' complex": ["O -1.465 1.307 -1.785", "Si -0.955 -0.016 -1.000", "O 0.056 -0.876 -1.906", "Si 1.103 -2.095 -2.261", "O -2.231 -0.890 -0.566", "Si -3.311 -1.377 0.582", "C 0.235 -2.695 1.522", "O 1.146 0.885 2.454", "P 1.122 1.145 0.923", "O 0.852 2.690 0.767", "O -0.179 0.433 0.391", "O 2.354 0.674 0.247", "O -1.085 0.970 3.721", "O 0.552 3.140 -1.821", "O 2.585 1.479 -2.386", "H -0.812 2.040 -1.914", "H 1.539 -1.919 -3.664", "H 0.413 -3.397 -2.106", "H 2.273 -2.037 -1.358", "H -2.935 -0.802 1.896", "H -3.293 -2.854 0.652", "H -4.658 -0.902 0.193", "H 0.546 -3.594 2.073", "H -0.367 -2.049 2.177", "H -0.365 -2.993 0.651", "H 0.252 0.944 2.950", "H 0.754 2.996 -0.189", "H 1.123 -2.142 1.186", "H -1.484 1.855 3.705", "H -1.729 0.398 3.271", "H 0.548 4.017 -2.233", "H 1.346 2.650 -2.171", "H 3.460 1.864 -2.545", "H 2.610 1.149 -1.456"], "saddle 2": ["O -0.534 0.725 1.352", "Si 0.240 -0.732 0.992", "O 0.793 -0.925 2.628", "Si 0.745 -1.868 3.950", "O 1.824 -0.654 0.400", "Si 3.232 -0.566 1.278", "C -0.717 -2.319 0.784", "O 1.731 -0.695 -2.258", "P 0.364 0.088 -2.135", "O -0.341 -0.303 -0.856", "O 0.739 1.618 -2.098", "O -0.410 -0.222 -3.406", "O -2.988 2.488 -1.928", "O -2.225 1.225 -4.059", "O -0.776 2.759 -0.335", "H -0.453 0.950 2.291", "H -0.623 -1.914 4.535", "H 1.673 -1.314 4.969", "H 1.160 -3.265 3.650", "H 3.481 -1.794 2.066", "H 4.305 -0.431 0.262", "H 3.256 0.622 2.161", "H -0.291 -2.903 -0.048", "H -0.718 -2.952 1.682", "H -1.762 -2.095 0.516", "H 2.071 -0.824 -1.334", "H -0.530 3.599 0.082", "H 0.198 2.156 -1.430", "H -2.552 1.708 -3.220", "H -3.650 1.987 -1.427", "H -1.336 0.504 -3.741", "H -2.968 0.690 -4.385", "H -2.226 2.606 -1.309", "H -0.711 2.052 0.369"], "intermediate 1": ["O -1.170 1.327 -1.397", "Si -0.878 -0.021 -0.421", "O -2.545 -0.523 -0.495", "Si -3.564 -1.678 -1.013", "O -0.959 0.191 1.253", "Si -2.278 -0.053 2.231", "C -0.064 -1.556 -1.101", "O 3.002 1.361 0.929", "P 2.351 0.986 -0.444", "O 3.134 -0.238 -1.014", "O 2.646 2.117 -1.467", "O 0.886 0.767 -0.249", "O 1.192 1.132 2.718", "O 0.518 3.187 -2.311", "O 3.412 -2.265 0.568", "H -2.088 1.361 -1.705", "H -3.580 -1.766 -2.499", "H -4.936 -1.353 -0.547", "H -3.198 -3.020 -0.483", "H -1.798 0.249 3.603", "H -2.751 -1.457 2.204", "H -3.394 0.866 1.913", "H 0.627 -1.970 -0.350", "H 0.538 -1.306 -1.988", "H -0.776 -2.347 -1.379", "H 0.442 0.775 2.179", "H 3.235 -1.031 -0.381", "H 0.318 4.024 -1.864", "H 1.377 0.454 3.386", "H 2.335 1.286 1.710", "H 1.798 2.613 -1.819", "H -0.157 2.534 -1.973", "H 2.545 -2.648 0.780", "H 3.781 -1.995 1.425"], "saddle 3": ["O 0.565 -1.544 -0.059", "Si -0.089 -0.195 0.660", "O -1.029 -1.113 1.761", "Si -1.469 -2.675 1.943", "O 0.753 0.568 1.898", "Si 0.595 0.335 3.537", "C -1.828 0.715 0.100", "O 0.654 0.948 -0.510", "P 1.629 0.934 -1.706", "O 2.808 1.906 -1.343", "O 2.057 -0.450 -2.077", "O 0.953 1.701 -2.910", "O -1.725 -1.096 -1.780", "O 2.884 2.202 1.219", "O -1.000 0.239 -3.994", "H 1.175 -1.369 -0.811", "H -2.137 -3.201 0.724", "H -2.427 -2.749 3.075", "H -0.308 -3.548 2.256", "H 0.887 -1.061 3.935", "H -0.745 0.739 4.018", "H 1.612 1.225 4.150", "H -1.479 1.360 0.931", "H -1.922 1.425 -0.735", "H -2.795 0.324 0.439", "H 0.236 1.176 -3.367", "H 2.917 2.047 -0.337", "H -0.703 -0.339 -4.716", "H -1.598 -0.274 -0.791", "H -1.066 -1.802 -1.644", "H 3.662 1.809 1.644", "H 2.124 1.625 1.479", "H -1.730 0.762 -4.366", "H -1.460 -0.623 -2.620"], "saddle 4": ["O 1.898 0.950 1.540", "Si 0.386 0.714 1.991", "O -0.462 -0.238 1.029", "Si -1.754 -0.907 0.246", "O 0.310 0.252 3.526", "Si -0.517 -0.443 4.781", "C -0.545 2.474 2.118", "O 0.491 0.282 -2.021", "P 1.828 -0.388 -1.808", "O 2.674 -0.319 -3.178", "O 1.634 -1.932 -1.499", "O 2.728 0.184 -0.753", "O -1.355 -0.838 -3.641", "O -0.120 2.393 -0.584", "O -0.070 -3.162 -3.070", "H 2.219 0.661 0.615", "H -2.379 0.111 -0.625", "H -1.280 -2.061 -0.540", "H -2.730 -1.355 1.267", "H 0.476 -0.832 5.806", "H -1.248 -1.631 4.285", "H -1.469 0.548 5.332", "H -1.491 2.099 2.533", "H -0.815 3.449 1.661", "H 0.180 2.797 2.883", "H 0.122 1.584 -1.128", "H 2.157 -0.545 -3.970", "H 0.989 -2.419 -2.107", "H -0.695 -0.353 -3.081", "H -1.229 -0.497 -4.539", "H -0.283 2.305 0.931", "H 0.585 3.038 -0.748", "H 0.362 -3.531 -3.855", "H -0.598 -2.388 -3.398"], "intermediate 2": ["O 1.164 0.974 -0.785", "Si 1.624 0.362 0.576", "O 1.765 -1.184 0.788", "Si 1.499 -2.816 1.013", "O 2.529 1.291 1.467", "Si 3.487 1.653 2.788", "C -0.256 0.677 2.269", "O -1.904 -1.516 -3.222", "P -0.480 -1.591 -2.473", "O -0.804 -1.858 -0.945", "O 0.365 -2.702 -2.986", "O 0.056 -0.170 -2.632", "O -2.664 -0.373 0.101", "O -1.509 2.018 -3.076", "O -2.080 2.217 -0.408", "H 0.670 0.439 -1.592", "H 2.562 -3.274 1.934", "H 1.615 -3.499 -0.287", "H 0.172 -2.996 1.631", "H 2.653 2.412 3.742", "H 4.612 2.468 2.289", "H 3.961 0.385 3.381", "H -0.118 1.711 2.600", "H 0.434 -0.006 2.780", "H -0.222 0.657 1.148", "H -2.345 -2.378 -3.308", "H -1.512 -1.254 -0.539", "H -1.282 0.323 2.438", "H -2.488 0.591 -0.073", "H -3.496 -0.566 -0.356", "H -2.287 1.776 -3.602", "H -0.979 1.186 -3.006", "H -1.919 2.220 -1.385", "H -2.824 2.822 -0.270"], "saddle 5": ["O 1.894 0.825 1.355", "Si 0.490 0.417 1.881", "O -0.587 -0.206 0.920", "Si -1.929 -0.745 0.098", "O 0.348 0.020 3.404", "Si -0.540 -0.601 4.676", "C -0.506 2.662 2.451", "O 0.442 0.348 -2.285", "P 1.791 -0.201 -1.924", "O 2.741 -0.266 -3.212", "O 1.688 -1.668 -1.350", "O 2.613 0.603 -0.927", "O -1.314 -1.175 -3.685", "O -0.303 2.610 -0.903", "O 0.111 -3.256 -2.678", "H 2.230 0.725 0.239", "H -2.401 0.337 -0.786", "H -1.532 -1.943 -0.662", "H -2.961 -1.081 1.103", "H 0.381 -1.436 5.472", "H -1.652 -1.403 4.122", "H -1.048 0.541 5.463", "H -1.390 2.276 2.971", "H -0.680 3.694 2.108", "H 0.385 2.660 3.091", "H -0.038 1.805 -1.405", "H 2.304 -0.617 -4.007", "H 1.081 -2.302 -1.864", "H -0.700 -0.549 -3.224", "H -1.198 -0.997 -4.630", "H -0.377 2.167 1.456", "H 0.529 3.079 -0.743", "H 0.590 -3.728 -3.375", "H -0.462 -2.595 -3.149"], "intermediate 3": ["O 2.062 0.870 0.105", "Si 1.409 0.340 1.392", "O 1.522 1.108 2.771", "Si 1.176 1.173 4.406", "O 0.883 -1.140 1.571", "Si 0.538 -2.688 1.042", "C -0.992 1.757 1.074", "O -0.471 -0.920 -1.340", "P 0.036 -0.091 -2.572", "O 1.243 -0.918 -3.135", "O -0.985 0.161 -3.621", "O 0.599 1.275 -2.018", "O -3.483 0.905 -2.785", "O 3.301 -0.897 -1.576", "O -2.913 -0.589 -0.599", "H 1.187 1.181 -1.203", "H 2.462 1.338 5.113", "H 0.506 -0.085 4.799", "H 0.292 2.337 4.620", "H 0.950 -3.582 2.146", "H 1.316 -2.984 -0.175", "H -0.916 -2.788 0.817", "H -0.157 2.458 0.952", "H -1.422 1.845 2.080", "H -0.709 0.699 0.902", "H -1.436 -0.771 -1.030", "H 2.085 -0.936 -2.554", "H -1.744 1.964 0.301", "H -2.610 0.665 -3.182", "H -4.148 0.552 -3.396", "H 4.085 -0.502 -1.989", "H 2.982 -0.232 -0.919", "H -3.272 -0.059 -1.359", "H -3.377 -1.440 -0.637"], "held point 1": ["O 1.150 1.196 0.232", "Si -0.293 1.715 0.345", "O -1.532 0.791 0.656", "Si -2.231 -0.643 1.161", "O -0.724 3.168 -0.102", "Si -0.297 4.722 -0.553", "C -0.470 2.479 3.119", "O 1.741 -1.330 0.212", "P 1.420 -1.950 -1.204", "O 2.479 -1.381 -2.219", "O 1.847 -3.447 -1.096", "O 0.007 -1.720 -1.621", "O 0.103 -5.083 -0.175", "O 2.733 1.194 -2.002", "O -1.891 -3.640 -1.280", "H -1.269 3.013 2.587", "H -3.121 -1.091 0.074", "H -1.167 -1.627 1.441", "H -2.998 -0.331 2.385", "H 1.115 4.715 -0.993", "H -1.202 5.108 -1.654", "H -0.484 5.589 0.628", "H 0.376 2.206 2.457", "H -0.039 3.148 3.877", "H -0.866 1.567 3.584", "H 1.504 -0.348 0.289", "H 2.587 -0.368 -2.196", "H 1.159 -4.096 -0.693", "H 0.029 -5.046 0.792", "H -0.727 -4.659 -0.523", "H 2.172 1.338 -1.203", "H 2.295 1.684 -2.715", "H -1.254 -2.903 -1.457", "H -2.150 -3.970 -2.154"]}, "run_times": ["search by a learned potential (OrbMol-v2) plus a model of solvation (34 atoms): 1,116 s on 32 vCPUs (AMD EPYC).", "convergence of saddles, with the descents to their ends, by B3LYP-D4 in C-PCM water, in PySCF, 12 runs (34 atoms): 211 to 2,260 s each on 16 vCPUs (AMD EPYC, Intel Xeon).", "relaxation of the lowest candidates by B3LYP-D4 in C-PCM water, in PySCF, 6 runs (34 atoms): 356 to 1,424 s each on 16 vCPUs (AMD EPYC, Intel Xeon).", "vibrations by B3LYP-D4 in C-PCM water, in PySCF, 12 runs (34 atoms): 1,238 to 2,274 s each on 32 vCPUs (AMD EPYC, Intel Xeon).", "def2-TZVPD single points in PySCF, in four functionals in SMD water, and in ωB97M-V also in C-PCM and a vacuum, 12 runs (34 atoms): 913 to 1,433 s each on 8 vCPUs (AMD EPYC, Intel Xeon).", "search by a learned potential (OrbMol-v2) plus a model of solvation, 3 runs (17 to 20 atoms): 240 to 428 s each on 16 vCPUs (AMD EPYC, Intel Xeon).", "relaxation of the lowest candidates by B3LYP-D4 in C-PCM water, in PySCF, 2 runs (17 to 20 atoms): 146 to 309 s each on 8 vCPUs (AMD EPYC).", "vibrations by B3LYP-D4 in C-PCM water, in PySCF, 3 runs (17 to 20 atoms): 178 to 582 s each on 16 vCPUs (AMD EPYC).", "relaxation of the lowest candidates by B3LYP-D4 in C-PCM water, in PySCF, 3 runs (5 to 17 atoms): 18 to 276 s each on 4 vCPUs (AMD EPYC).", "search by a learned potential (OrbMol-v2) plus a model of solvation, 2 runs (5 to 8 atoms): 12 to 161 s each on 4 vCPUs (AMD EPYC).", "vibrations by B3LYP-D4 in C-PCM water, in PySCF, 2 runs (5 to 8 atoms): 10 to 79 s each on 4 vCPUs (AMD EPYC).", "def2-TZVPD single points in PySCF, in four functionals in SMD water, and in ωB97M-V also in C-PCM and a vacuum, 5 runs (5 to 20 atoms): 22 to 418 s each on 4 vCPUs (AMD EPYC)."]}